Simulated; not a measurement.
{"formula": "CaFeGaO4", "space_group": "Cmcm", "property": "surface energy and band edges", "of": {"face": "(0 0 1)", "termination": "half a plane of CaO2, with FeGaO2 at 1.58 Å, CaO2 at 3.18 Å, FeGaO2 at 4.78 Å, CaO2 at 6.38 Å, FeGaO2 at 7.98 Å, CaO2 at 9.58 Å and FeGaO2 at 11.19 Å beneath it as cut"}, "method": {"name": "r²SCAN+U (U = 2.5 eV on Fe) on a slab, with HSE06 for the band edges that are marked so", "program": "dft", "known_error": "Magnets with a gap are untested, and on ten faces of other crystals ionisation energies were on average 0.8 eV too low in r²SCAN and 0.4 eV off in HSE06, and up to 1.7 and 1.1 too low. No slab in those tests had a U."}, "notes": ["The slab was started in the crystal's magnetic order, and no other was tried at the face.", "The band edges are the crystal's own, and leave out the face's states in the gap.", "The moments are sizes, for each element's outermost atoms, however deep those lie. Each is within a sphere whose radius is about 0.4 of its atom's shortest bond, so a change in that bond at the face changes the value by that alone.", "The cut leaves half of one plane on each side, and a face that ends in a whole plane can have very different values.", "The cut breaks 10.6 Ca–O (2.34 Å) and 7.1 Fe–O (1.88 Å) bonds per nm², for the two new faces together.", "With a U, the d or f electrons at a face may have several states, and no other was sought.", "The slab is bare and stoichiometric. A learned potential (PET-OMat) chose its cut and starting positions, from which r²SCAN+U relaxed it, with its middle held. A reconstruction may have been missed.", "The remaining notes are on the crystal's structure and ground state.", "In our tests on oxides, the gap in r²SCAN with a U missed measured ones by 0.5 eV on average, and was about as often too wide as too narrow.", "r²SCAN+U can choose the wrong magnetic order, or give one to a crystal that really has none."], "caution": "Some of these results are doubtful; see the notes after them.", "structure": {"cell": {"a": 6.106, "b": 9.284, "c": 6.403}, "sites": [["Ca", "4a", 0, 0, 0], ["Fe", "4c", 0, 0.353, 0.25], ["Ga", "4c", 0, 0.646, 0.25], ["O", "8f", 0, 0.2523, 0.5046], ["O", "8g", 0.2206, 0.5023, 0.25]], "relaxed_in": "r²SCAN+U (U = 2.5 eV on Fe)", "starting_structure": "a calculated one from the Alexandria database", "slab": {"atoms": 112, "thickness_A": 25.6, "surface_cell": {"a": 5.56, "b": 10.27, "gamma": 96.5}}}, "values": {"surface_energy_J_per_m2": 1.06, "ionisation_energy_eV": 4.58, "electron_affinity_eV": 1.55, "ionisation_energy_hse06_eV": 5.31, "electron_affinity_hse06_eV": 1.16, "gap_at_face_eV": 2.2, "filled_surface_states_above_valence_top_eV": 0.18, "empty_surface_states_below_conduction_bottom_eV": 0.66, "tensile_surface_stress_averaged_over_directions_N_per_m": 1.0, "outer_atoms_move_out_from_slab_middle_A": {"O": -0.6, "Ca": -0.1}, "moment_within_spheres_of_topmost_atoms_μB": {"Fe": 3.77}, "their_moment_within_spheres_in_the_crystal_μB": {"Fe": 3.78}}, "ground_state": {"method": "r²SCAN+U", "program": "dft", "energy_above_hull_meV_per_atom": 73, "magnetic_order": "antiferromagnetic"}, "notes_on_the_results": {"notes": ["Relaxing forms new Fe–O bonds of 1.91 Å in place of severed ones.", "It moves O atoms by up to 2.0 Å, so the values are of a face that has rearranged, and may no longer end as it was cut."]}, "run_times": {"this_property": ["The learned potential PET-OMat, first guess at the structure, which DFT may not use (28 atoms): 15 s on 4 vCPUs (AMD EPYC).", "The learned potential PET-OMat, screening and relaxations of candidate slabs, 4 runs: from 67 s (at most 96 atoms, 1 face) to 9.5 min (at most 200 atoms, 7 faces) on 16 vCPUs, summing to 17 min.", "r²SCAN+U relaxation in a fixed cell, 6 runs (6 k-points, spin-polarised, cell with vacuum): from 66 s (84 atoms, 5 steps) to 2.3 min (112 atoms, 6 steps) on 16 vCPUs, summing to 10 min.", "r²SCAN+U single point, 12 runs (spin-polarised): from 13 s (28 atoms, 40 k-points) to 2.3 min (140 atoms, 8 k-points, cell with vacuum) on 16 vCPUs, summing to 10 min.", "r²SCAN+U single point with band energies, 4 runs (spin-polarised): from 11 s (28 atoms, 32 k-points, bands at 1 k-point) to 4.5 min (140 atoms, 8 k-points, bands at 14 k-points, cell with vacuum) on 16 vCPUs, summing to 11 min.", "r²SCAN+U single point with band energies (28 atoms, 18 k-points, bands at 1 k-point, spin-polarised): 42 s on 4 vCPUs (Intel Xeon).", "HSE06 single point with band energies (28 atoms, 18 k-points, bands at 2 k-points, spin-polarised): 46 s on 16 vCPUs (Intel Xeon).", "HSE06 single point, 3 runs (spin-polarised, cell with vacuum): from 1.9 min (84 atoms, 2 k-points) to 3.6 min (56 atoms, 6 k-points) on 16 vCPUs (AMD EPYC), summing to 7.7 min.", "Together these used 15 vCPU-hours.", "These runs were for 3 cuts of its faces together."]}}